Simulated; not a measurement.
{"formula": "Ca6SnO8", "space_group": "Fm-3m", "property": "dielectric response", "method": {"name": "r²SCAN perturbation theory, at 0 K", "program": "dft", "known_error": "In our tests against measurements, in r²SCAN, electronic permittivities of main-group and closed-shell compounds were typically 4% too high (65 crystals), and static ones under 20 were 4% off (85, mostly measured at room temperature)."}, "notes": ["The indices and the reflectance, at normal incidence, hold well below the gap and above the vibrations, and the polarisability is by Clausius and Mossotti's relation.", "Tensors have x along a and y in the plane of a and b, and a Born tensor is that of the atom at its site's listed position, with a row for each direction of the field. An element's sites are numbered in the structure's order.", "The listed frequencies are harmonic, at Γ and transverse, with each degenerate set given once. Stability away from Γ wasn't calculated.", "The values leave out spin–orbit coupling.", "The remaining notes are on the crystal's structure and ground state.", "The gap in r²SCAN is typically 20 to 30% too narrow, by our tests."], "values": {"static_permittivity": 11.1, "electronic_permittivity": 3.35, "ionic_permittivity": 7.74, "refractive_index": 1.83, "principal_refractive_indices": [1.83, 1.83, 1.83], "birefringence": 0.0, "reflectance_below_the_gap": 0.086, "electronic_polarisability_Å3_per_formula_unit": 22.6, "static_permittivity_tensor": [[11.1, 0, 0], [0, 11.1, 0], [0, 0, 11.1]], "electronic_permittivity_tensor": [[3.35, 0, 0], [0, 3.35, 0], [0, 0, 3.35]], "born_charges_e": [{"site": "Ca", "mean": 2.32, "tensor": [[2.38, 0, 0], [0, 2.29, 0.57], [0, 0.57, 2.29]]}, {"site": "Sn", "mean": 3.53}, {"site": "O1", "mean": -2.28}, {"site": "O2", "mean": -2.15, "tensor": [[-2.12, 0, 0], [0, -2.16, 0], [0, 0, -2.16]]}], "infrared_active_frequencies_cm-1": [165, 281, 305, 328, 396, 466], "permittivity_that_each_adds": [0.29, 0.86, 4.64, 1.29, 0.47, 0.18], "other_optical_frequencies_cm-1": [128, 196, 200, 307, 332, 342, 387, 391, 493, 543], "highest_polar_longitudinal_frequency_cm-1": 583}, "structure": {"cell": {"a": 9.522}, "sites": [["Ca", "24d", 0, 0.25, 0.25], ["Sn", "4a", 0, 0, 0], ["O", "8c", 0.25, 0.25, 0.25], ["O", "24e", 0.2208, 0, 0]], "relaxed_in": "r²SCAN", "starting_structure": "a calculated one, made by putting other elements into a structure from the Materials Project or the Crystallography Open Database and relaxing it with the learned potential PET-OMat"}, "ground_state": {"method": "r²SCAN", "program": "dft", "energy_above_hull_meV_per_atom": 14, "magnetic_order": "none"}, "notes_on_the_results": {"notes": ["Of the 7.74 that the ions add to the mean permittivity, 4.64 comes from the vibration at 305 cm⁻¹ (kinetic energy 63% Ca and 37% O), 1.29 from that at 328 cm⁻¹ (70% O and 29% Ca) and 0.86 from that at 281 cm⁻¹ (93% Ca). The lowest vibration that adds 0.1 or more is at 165 cm⁻¹ (50% Sn and 41% Ca), and adds 0.29. The polar vibrations' mean frequency, weighted by what each adds and taken over inverse squares, is 297 cm⁻¹.", "The lowest optical vibration's kinetic energy is 98% Ca, and the highest one's 100% O.", "The structure's symmetry forbids piezoelectricity."]}, "run_times": {"this_property": ["r²SCAN DFPT Γ-point phonons, permittivity and Born charges with their ground state (15 atoms, 4×4×4 k-mesh): 1.8 min on 16 vCPUs (AMD EPYC)."]}}